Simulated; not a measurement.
{"formula": "Rh10BP4", "space_group": "R-3m", "property": "plasma frequency and Fermi velocity", "method": {"name": "r²SCAN", "program": "The DFT code and BoltzTraP2 26.3.1", "known_error": "In our tests on 28 metals, its plasma frequencies missed the measured ones by 13% in the median and were mostly too high, most of all in the magnets Fe and FeSn, at 1.7 and 2.6 times the measured."}, "notes": ["BoltzTraP2 interpolated the bands from 2041 irreducible k-points. The sums over the Fermi surface are at 300 K, without spin–orbit coupling. The plasma frequency is Drude's, unscreened. All electrons are taken to have one mean free path λ, which isn't calculated. Correlations that make electrons heavier are left out."], "values": {"plasma_frequency_eV": 5.5, "rms_fermi_velocity_1e5_m_per_s": 6.43, "resistivity_times_mean_free_path_1e-16_ohm_m2": 11.0, "lowest_plasma_frequency_eV": 4.49, "highest_plasma_frequency_eV": 5.94, "resistivity_times_mean_free_path_along_best_axis_1e-16_ohm_m2": 9.35, "resistivity_times_mean_free_path_along_worst_axis_1e-16_ohm_m2": 17.0}, "structure": {"cell": {"a": 3.902, "c": 46.186}, "sites": [["Rh", "6c", 0, 0, 0.0468], ["Rh", "6c", 0, 0, 0.1495], ["Rh", "6c", 0, 0, 0.2524], ["Rh", "6c", 0, 0, 0.347], ["Rh", "6c", 0, 0, 0.4485], ["B", "3a", 0, 0, 0], ["P", "6c", 0, 0, 0.201], ["P", "6c", 0, 0, 0.3967]], "relaxed_in": "r²SCAN", "starting_structure": "a calculated one, made by putting other elements into a structure from the Materials Project or the Crystallography Open Database and relaxing it with the learned potential PET-OMat"}, "ground_state": {"method": "r²SCAN", "program": "dft", "energy_above_hull_meV_per_atom": 38, "magnetic_order": "none"}, "notes_on_the_results": {"notes": ["The plasma frequency is 5.94 eV in the ab plane and 4.49 along c, with a root mean square of 5.50. On their own k-mesh, these sums have 0.38 states per eV and atom at the Fermi level.", "The resistivity times λ is 9.35 × 10⁻¹⁶ Ω m² in the ab plane and 17.0 along c, with a harmonic mean of 11.0."]}, "run_times": {"this_property": ["r²SCAN single point with band energies (15 atoms, 200 k-points, bands at 40 k-points): 20 s on 4 vCPUs (AMD EPYC).", "r²SCAN single point with band energies, 10 runs (15 atoms, 200 k-points): from 16 s (bands at 132 k-points) to 31 s (bands at 786 k-points) on 16 vCPUs (AMD EPYC), summing to 4.0 min.", "BoltzTraP2, band interpolation and Boltzmann transport, 5 runs (15 atoms, 12 bands): from 5 s (40 irreducible k-points) to 30 s (2,041 irreducible k-points) on 4 vCPUs (Intel Xeon), summing to 62 s.", "Together these used 70 vCPU-minutes."]}}